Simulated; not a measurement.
{"formula": "Mn2Ti3Sn(PO4)6", "space_group": "R3", "property": "orbital make-up of the electronic states", "method": {"name": "r²SCAN+U (U = 1.7 eV on Mn and 1.4 eV on Ti), with Löwdin's projections of the states", "program": "our DFT code", "known_error": "In our tests on eleven compounds of Cr to Ni, VASP's U, which acts on other orbitals than our DFT code's, gave the d states 1 to 9 points more of the valence edge, in one made the lowest empty state another band's, and moved the d states' centre up by up to 0.4 eV and the anion's p down by up to 0.6 in the five where those were compared, while another choice of orbitals often changes a share by 10 to 60% of itself."}, "notes": ["Our DFT code projects the states on free atoms' orbitals, made orthogonal by Löwdin's method, and our own script averages over energy, so counts and shares are approximate.", "A shell's centre is the mean energy of the middle 80% of its filled states, over all its element's atoms, and its marks are the means around their 10% and 90% points. Its count includes its share of the bonds, so a formally empty shell has one too.", "Energies are from the valence-band top, and states are counted down to −12 eV, or −17 for Sn 5s. A shell may have gaps between its marks, so its centre is a mean and needn't be a level. Weight in a distant band can pull a mark far out, and the centre too.", "The U lowers the filled states of the shell that it acts on and raises the empty ones, so these figures depend on its size.", "The shares of the highest filled and the lowest empty state are means over any states that are degenerate with them. Those within 0.3 eV can differ, since a flatter band nearby can outweigh that state.", "The rest of the states lies in shells that aren't named, such as most elements' outer s, or in no orbital, as between the atoms. Most metals' empty p shells aren't projected on, so their neighbours' counts and shares take in part of that weight.", "These states are calculated without spin–orbit coupling, which would split Sn 5p.", "The remaining notes are on the crystal's structure and ground state.", "In our tests on oxides, the gap in r²SCAN with a U missed measured ones by 0.5 eV on average, and was about as often too wide as too narrow.", "r²SCAN+U can choose the wrong magnetic order, or give one to a crystal that really has none."], "caution": "Some of these results are doubtful; see the notes after them.", "structure": {"cell": {"a": 8.671, "c": 21}, "sites": [["Mn", "3a", 0, 0, 0.0014], ["Mn", "3a", 0, 0, 0.4975], ["Ti", "3a", 0, 0, 0.139], ["Ti", "3a", 0, 0, 0.3495], ["Ti", "3a", 0, 0, 0.6389], ["Sn", "3a", 0, 0, 0.8517], ["P", "9b", -0.0023, 0.7064, 0.2446], ["P", "9b", 0.0403, 0.3675, 0.4111], ["O", "9b", 0.0009, 0.8123, 0.3039], ["O", "9b", 0.0149, 0.1776, 0.4154], ["O", "9b", 0.0238, 0.8381, 0.9199], ["O", "9b", 0.1381, 0.4578, 0.4731], ["O", "9b", 0.1414, 0.4651, 0.3523], ["O", "9b", 0.1411, 0.6789, 0.8511], ["O", "9b", 0.1615, 0.4787, 0.7408], ["O", "9b", 0.1618, 0.6837, 0.2401]], "relaxed_in": "r²SCAN+U (U = 1.7 eV on Mn and 1.4 eV on Ti)", "starting_structure": "a calculated one from the Materials Project"}, "values": {"filled_shells": {"Mn 3d": {"electrons_per_atom": 5.1, "centre_eV": -4.17, "lower_mark_eV": -6.5, "upper_mark_eV": -2.5}, "Ti 3d": {"electrons_per_atom": 2.0, "centre_eV": -4.62, "lower_mark_eV": -9.0, "upper_mark_eV": 0.0}, "Sn 5s": {"electrons_per_atom": 0.6, "centre_eV": -11.11, "lower_mark_eV": -12.3, "upper_mark_eV": -6.5}, "Sn 5p": {"electrons_per_atom": 0.9, "centre_eV": -8.54, "lower_mark_eV": -11.1, "upper_mark_eV": -5.3}, "P 3p": {"electrons_per_atom": 1.0, "centre_eV": -7.78, "lower_mark_eV": -9.0, "upper_mark_eV": -5.1}, "O 2p": {"electrons_per_atom": 5.0, "centre_eV": -5.52, "lower_mark_eV": -9.0, "upper_mark_eV": -3.2}}, "shares_within_0.3_eV_of_the_valence_band_top_percent": {"Ti 3d": 83, "O 2p": 11, "Mn 3d": 1, "P 3p": 1, "the rest": 4}, "shares_within_0.3_eV_of_the_conduction_band_bottom_percent": {"Ti 3d": 81, "O 2p": 13, "P 3p": 2, "the rest": 4}, "shares_of_the_highest_filled_state_percent": {"Ti 3d": 82, "O 2p": 12, "Mn 3d": 1, "P 3p": 1, "the rest": 4}, "shares_of_the_lowest_empty_state_percent": {"Ti 3d": 83, "O 2p": 12, "P 3p": 1, "the rest": 5}}, "ground_state": {"method": "r²SCAN+U", "program": "our DFT code", "energy_above_hull_meV_per_atom": 18, "magnetic_order": "ferrimagnetic", "kind_of_order_is_decided_in_this_method": false}, "notes_on_the_results": {"notes": ["What a shell has below the lowest energy that is counted, as in the 2s bands of N, O and F, is left out, so its count can be short. That limit may run through a band here, so the marks and centres of Sn 5p may depend on it.", "The remaining notes are on the crystal's structure and ground state.", "The magnetic order is undecided, since the lowest states are too close to rank with confidence.", "The electrons with a U may settle in several states, and this is the lowest that a search found in this cell."]}, "run_times": {"this_property": ["Our DFT code, r²SCAN+U single point with density of states (36 atoms, 4×4×4 k-mesh, 8×8×8 k-mesh for the density of states, spin-polarised): 4.4 min on 16 vCPUs (AMD EPYC)."]}}